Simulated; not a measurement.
{"formula": "C5H4ClIN4O", "space_group": "P2_1/c", "property": "Bader charges", "method": {"name": "r²SCAN+rVV10, with Bader's analysis of the density", "program": "our DFT code", "known_error": "In our tests on over 100 crystals, our DFT code's and VASP's mean charges of an element differed by 0.01 e in the median, and by about 0.3 e at most, in perchlorates, where our DFT code's match a calculation with all the electrons."}, "notes": ["Sites are numbered by element in the order of the structure's list, and are given only where an element's atoms differ by 0.05 e or more.", "A Bader charge is not an oxidation state: in a salt it's usually smaller, and in an alloy it also counts how the atoms share the space.", "Our own script averages the atoms' charges, and gives any maximum of the density on a bond between two like atoms of a non-metal or metalloid to those atoms.", "The values leave out spin–orbit coupling.", "The remaining notes are on the crystal's structure and ground state.", "In a crystal of molecules, the gap in r²SCAN+rVV10 was typically 35 to 45% narrower than by G₀W₀ in our tests.", "With spin–orbit coupling a gap in r²SCAN+rVV10 is usually too narrow, so it needn't be nearer the real one than the gap without."], "caution": "The crystal's structure or ground state is in some doubt; see the notes after the results.", "structure": {"cell": {"a": 7.02, "b": 16.593, "c": 7.518, "beta": 116.12}, "sites": [["C", "4e", 0.1947, 0.1452, 0.351], ["C", "4e", 0.2237, 0.021, 0.2705], ["C", "4e", 0.2353, 0.0256, 0.4623], ["C", "4e", 0.2626, 0.6112, 0.7906], ["C", "4e", 0.2668, 0.5473, 0.0613], ["H", "4e", 0.195, 0.1177, 0.0713], ["H", "4e", 0.1771, 0.2101, 0.3364], ["H", "4e", 0.2212, 0.1379, 0.7473], ["H", "4e", 0.3957, 0.1691, 0.9427], ["O", "4e", 0.2446, 0.1589, 0.8783], ["N", "4e", 0.1993, 0.0983, 0.2039], ["N", "4e", 0.2156, 0.1041, 0.5089], ["N", "4e", 0.2365, 0.5462, 0.68], ["N", "4e", 0.2799, 0.6154, 0.9748], ["I", "4e", 0.2771, 0.7224, 0.6607], ["Cl", "4e", 0.292, 0.551, 0.2988]], "relaxed_in": "r²SCAN+rVV10", "starting_structure": "a measured one from the Crystallography Open Database"}, "values": {"mean_charges_e": {"C": 0.89, "H": 0.49, "O": -1.23, "N": -1.29, "I": 0.2, "Cl": -0.17}, "charges_of_unlike_sites_e": {"C1": 1.08, "C2": 1.09, "C3": 0.52, "C4": 1.02, "C5": 0.72, "H1": 0.55, "H2": 0.19, "H3": 0.63, "H4": 0.58, "N1": -1.36, "N2": -1.26, "N3": -1.28, "N4": -1.28}, "mean_basin_volumes_Å3": {"C": 7.3, "H": 3.1, "O": 19.6, "N": 14.7, "I": 41.2, "Cl": 26.9}}, "ground_state": {"method": "r²SCAN+rVV10", "program": "our DFT code", "energy_above_hull_meV_per_atom": 242, "magnetic_order": "none"}, "notes_on_the_results": {"notes": ["The remaining notes are on the crystal's structure and ground state.", "The ground state's band edges weren't searched for again with spin–orbit coupling, so its gap with that may be too wide."]}, "run_times": {"this_property": ["Our DFT code, r²SCAN+rVV10 single point with Bader charges (64 atoms, 60 k-points): 55 s on 16 vCPUs (Intel Xeon)."]}}